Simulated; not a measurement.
{"formula": "YbNi4Au", "space_group": "F-43m", "property": "surface energy and work function", "of": {"face": "(1 1 1)", "terminations": ["Au, with Ni at 0.49 Å beneath it as cut", "3 Ni, with Yb at 1.49 Å beneath it as cut"]}, "method": {"name": "r²SCAN on a slab", "program": "dft"}, "notes": ["The cut breaks 29.2 Ni–Au (2.86 Å), 14.6 Ni–Ni (2.42 Å), 14.6 Yb–Ni (2.86 Å) and 4.9 Yb–Au (2.98 Å) bonds per nm², for the two new faces together.", "The slab's two sides differ, so its energy and stress are their means, and any pair of numbers is in the order of the terminations.", "The slab is bare and stoichiometric. A learned potential (PET-OMat) chose its cut and starting positions, from which r²SCAN relaxed it, with its middle held.", "The values leave out spin–orbit coupling.", "The remaining notes are on the crystal's structure and ground state.", "r²SCAN binds trivalent Yb too weakly, by about 0.6 eV for each Yb atom beyond its usual error, and divalent YbCl₂ by 0.4, in our tests against measurement. It also puts Yb's filled 4f levels too high, which narrows the gap of a compound of divalent Yb or closes it.", "r²SCAN can give a metal moments that are too large, or that the real one lacks, and can choose the wrong order."], "caution": "Some of these results are doubtful; see the notes after them.", "values": {"mean_surface_energy_J_per_m2": null, "work_function_eV": null}, "structure": {"cell": {"a": 6.89}, "sites": [["Yb", "4a", 0, 0, 0], ["Ni", "16e", 0.6244, 0.6244, 0.6244], ["Au", "4c", 0.25, 0.25, 0.25]], "relaxed_in": "r²SCAN", "starting_structure": "a calculated one from the Materials Project", "slab": {"atoms": 18, "thickness_A": 11.9, "surface_cell": {"a": 4.87, "b": 4.87, "gamma": 120.0}}}, "ground_state": {"method": "r²SCAN", "program": "dft", "energy_above_hull_meV_per_atom": 67, "magnetic_order": "ferromagnetic", "kind_of_order_is_decided_in_this_method": false}, "notes_on_the_results": {"notes": ["Those differ slightly, which adds to the error of any difference between the runs, and can by itself fail a check.", "The slab, or the cell that it's set against, may not have kept the crystal's state of spins and orbitals. So its figures are unreliable, and none is given as a value.", "The remaining notes are on the crystal's structure and ground state.", "The magnetic order is undecided, since the lowest states are too close to rank with confidence.", "Spin–orbit coupling takes the ground state's density of states at the Fermi level from 1.56 to 1.98 per eV per atom. So large a change may come from a sharp peak, and is then unreliable."], "on_the_method": {"known_error": "None applies, since it gives no value."}}, "run_times": {"this_property": ["The learned potential PET-OMat, first guess at the structure, which DFT may not use (6 atoms): 9 s on 4 vCPUs (AMD EPYC).", "The learned potential PET-OMat, screening and relaxations of candidate slabs, 3 runs (at most 96 atoms): from 31 s (1 face) to 3.1 min (7 faces) on 16 vCPUs, summing to 4.2 min.", "r²SCAN relaxation in a fixed cell, 3 runs (spin-polarised, cell with vacuum, 5 steps): from 63 s (18 atoms, 64 k-points) to 3.6 min (30 atoms, 48 k-points) on 16 vCPUs (AMD EPYC), summing to 7.7 min.", "r²SCAN single point, 2 runs (18 atoms, 144 k-points, spin-polarised, cell with vacuum): 9.6 to 22 min each on 16 vCPUs (AMD EPYC).", "r²SCAN single point (30 atoms, 96 k-points, spin-polarised, cell with vacuum): 65 min on 32 vCPUs (Intel Xeon).", "r²SCAN single point, 2 runs (6 atoms, spin-polarised): 2.5 min (2,448 k-points) and 3.2 min (2,736 k-points) on 4 vCPUs (AMD EPYC).", "r²SCAN single point, 4 runs (spin-polarised): from 80 s (6 atoms, 2,592 k-points) to 4.3 min (30 atoms, 96 k-points, cell with vacuum) on 16 vCPUs (AMD EPYC), summing to 9.6 min.", "r²SCAN relaxation in a fixed cell (18 atoms, 64 k-points, spin-polarised, cell with vacuum, 5 steps): 41 min on 16 vCPUs (AMD EPYC).", "r²SCAN relaxation in a fixed cell (30 atoms, 48 k-points, spin-polarised, cell with vacuum, 5 steps): 4.6 h on 32 vCPUs (AMD EPYC).", "r²SCAN relaxation in a fixed cell, with its SCF unconverged (30 atoms, 48 k-points, spin-polarised, cell with vacuum): 18 min on 16 vCPUs (AMD EPYC).", "r²SCAN single point, with its SCF unconverged (30 atoms, 96 k-points, spin-polarised, cell with vacuum): 38 min on 16 vCPUs (AMD EPYC).", "Together these used 221 vCPU-hours.", "These runs were for 5 cuts of its faces together."]}}